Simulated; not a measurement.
{"series": "Capture at the (+3/+2) level of N_i in wurtzite AlN, alone and with a neighbouring defect", "what_changes": "the neighbour", "about": "These values are gathered from the members' own records, and the series may have further members that aren't given here. A pair of members is compared in the methods that have both. The methods disagree on it if two put it in opposite orders, each by more than any stated margin, and it's otherwise too close to tell if one is within that margin. Signs are counted likewise. A percentage is null where the mean size is within the margin. Agreement between methods doesn't show that they're right.", "quantities": [{"quantity": "the level above the valence band, in eV", "methods_and_checks": ["DFT, in supercells of 120 to 224 sites, with the screened hybrid HSE06, r²SCAN with 1/ε∞ of exact exchange (DD-r²SCAN), the middle-range hybrid HISS and plain r²SCAN. Each has its own band edges and its own curves, along the line between the two charges' minima. A small v is a vacancy. HSE06's levels passed their lab check, missing 55 measured ones, mostly in Si, Ge and GaN, by 0.13 eV on average (10% of the gap), while HISS's and r²SCAN's failed it. HSE06's differences within a host missed by 0.14 eV, nearly their own mean size, its only three in oxides were about 0.4 eV too shallow, and no gate oxide or silicon nitride was checked."], "members": [{"member": "N_i", "note": "Its own record has further notes. It's outside the gap in r²SCAN.", "HSE06": 0.16, "DD-r²SCAN": 0.47, "HISS": 0.44, "r²SCAN": -0.48}, {"member": "B_Al–N_i", "note": "It's outside the gap in r²SCAN.", "HSE06": 0.38, "DD-r²SCAN": 0.72, "HISS": 0.68, "r²SCAN": -0.15}, {"member": "O_N–N_i", "note": "Its own record has further notes. It's outside the gap in r²SCAN.", "HSE06": 0.07, "DD-r²SCAN": 0.36, "r²SCAN": -0.48}]}, {"quantity": "the mean of the two charges' relaxation energies, in eV", "methods_and_checks": ["DFT, in supercells of 120 to 224 sites, with the screened hybrid HSE06, r²SCAN with 1/ε∞ of exact exchange (DD-r²SCAN), the middle-range hybrid HISS and plain r²SCAN. Each has its own band edges and its own curves, along the line between the two charges' minima. A small v is a vacancy. These missed their lab check: 20 in HSE06, mostly in GaN, were too large by 0.17 eV on average (53% of their mean), as an offset and not a factor, though changes within a host were good to 28%."], "members": [{"member": "N_i", "note": "Its own record has further notes.", "HSE06": 1.41, "DD-r²SCAN": 1.48, "HISS": 1.63, "r²SCAN": 1.12}, {"member": "B_Al–N_i", "HSE06": 1.1, "DD-r²SCAN": 1.2, "HISS": 1.3, "r²SCAN": 0.92}, {"member": "O_N–N_i", "note": "Its own record has further notes. r²SCAN's rests on an extended curve.", "HSE06": 1.3, "DD-r²SCAN": 1.38, "HISS": 1.53, "r²SCAN": 1.0}], "agreement": {"margin": 0.03, "all methods": {"on_each_member's_sign": {"agree": 3, "disagree": 0}, "on_each_pair's_order": {"agree": 3, "disagree": 0}}, "DD-r²SCAN against HSE06": {"on_each_member's_sign": {"agree": 3, "disagree": 0}, "on_each_pair's_order": {"agree": 3, "disagree": 0}, "mean_difference": 0.0833, "mean_absolute_difference_as_percent_of_the_mean_size": 6.6, "mean_absolute_difference_in_changes_between_members_as_percent_of_their_mean_size": 9.7}, "HISS against HSE06": {"on_each_member's_sign": {"agree": 3, "disagree": 0}, "on_each_pair's_order": {"agree": 3, "disagree": 0}, "mean_difference": 0.217, "mean_absolute_difference_as_percent_of_the_mean_size": 17.1, "mean_absolute_difference_in_changes_between_members_as_percent_of_their_mean_size": 9.7}, "r²SCAN against HSE06": {"on_each_member's_sign": {"agree": 3, "disagree": 0}, "on_each_pair's_order": {"agree": 3, "disagree": 0}, "mean_difference": -0.257, "mean_absolute_difference_as_percent_of_the_mean_size": 20.2, "mean_absolute_difference_in_changes_between_members_as_percent_of_their_mean_size": 38.7}}}, {"quantity": "the classical barrier to capturing a hole, in eV, where the level is in the gap and the curves give one under 2.5", "methods_and_checks": ["DFT, in supercells of 120 to 224 sites, with the screened hybrid HSE06, r²SCAN with 1/ε∞ of exact exchange (DD-r²SCAN), the middle-range hybrid HISS and plain r²SCAN. Each has its own band edges and its own curves, along the line between the two charges' minima. A small v is a vacancy. These missed their lab check: half of 16 in HSE06 were 0.12 to 2.3 eV where the measured activation energy is under 0.09, so a high one doesn't show that the real capture is slow."], "members": [{"member": "N_i", "note": "Its own record has further notes. HSE06's rests on an extended curve."}, {"member": "B_Al–N_i", "DD-r²SCAN": 0.04, "HISS": 0.07}, {"member": "O_N–N_i", "note": "Its own record has further notes."}]}]}